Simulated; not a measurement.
{"formula": "TiV2Ni", "space_group": "P4mm", "property": "relaxed structure and formation energy", "method": {"name": "r²SCAN", "program": "dft", "known_error": "On magnetic metals in our tests, it missed measured formation enthalpies by 0.08 eV per atom and volumes by 2% on average. Its competing phases and elements may have used any of our builds. Put on one zero, their energies agreed within 0.13 meV per atom in nine of ten, but about one magnetic run in fifty ended in another state."}, "notes": ["A learned potential took the relaxation's first steps, and DFT finished it. No distortion of lower symmetry was looked for, except any that an order of spins or orbitals brings, so the crystal may be unstable against one.", "The hull is built from a list of measured and predicted phases of these elements, in the same method. Most of those were relaxed by a learned potential and then loosely by DFT, which in a few left the potential's cell as it was.", "In our tests the cohesive energies of 22 transition metals missed by 0.4 eV per atom on average, and a compound carries its elements' errors in proportion.", "The states at the Fermi level are averaged over about 0.1 eV.", "A label such as V1 counts that element's sites, in the structure's order.", "The formation energy is relative to ω-Ti (lower in r²SCAN than its usual form), bcc V and ferromagnetic fcc Ni.", "Our list of phases has no other structure of this formula, so none was compared.", "r²SCAN can give a metal moments that are too large, or that the real one lacks, and can choose the wrong order."], "values": {"formation_energy_eV_per_atom": -0.125, "energy_above_hull_meV_per_atom": 75, "cohesive_energy_eV_per_atom": 4.79, "band_gap_eV": 0.0, "states_at_fermi_level_per_eV_per_atom": 1.05, "unenhanced_sommerfeld_coefficient_mJ_per_K2_per_mol_of_atoms": 2.46, "density_g_per_cm3": 6.45, "volume_Å3_per_atom": 13.42, "magnetic_order": "antiferromagnetic", "kind_of_order_is_decided_in_this_method": true, "net_moment_μB_per_formula_unit": 0.0, "dimensions_of_bonding": 3, "is_polar": true, "nearest_neighbours_Å": {"V–V": 2.54, "Ti–Ni": 2.59, "V–Ni": 2.59}, "neighbours": {"Ti": "4 Ni at 2.59 Å, 6 V (4 at 2.66, 1 at 2.95 and 1 at 2.97 Å) and 4 Ti at 3.01 Å", "V1": "8 V (4 at 2.54 and 4 at 3.01 Å), 4 Ni at 2.59 Å and 2 Ti at 2.95 and 2.97 Å", "V2": "8 V (4 at 2.54 and 4 at 3.01 Å), 4 Ti at 2.66 Å and 2 Ni at 2.85 and 3.07 Å", "Ni": "6 V (4 at 2.59, 1 at 2.85 and 1 at 3.07 Å), 4 Ti at 2.59 Å and 4 Ni at 3.01 Å"}, "lowest_mixture_of_other_formulas": [{"formula": "TiNi", "space_group": "Cmcm", "share_of_atoms": 0.5, "formation_energy_eV_per_atom": -0.4, "structure_is_from": "the Materials Project"}, {"formula": "V", "share_of_atoms": 0.5}], "energy_above_that_mixture_meV_per_atom": 75}, "structure": {"cell": {"a": 3.013, "c": 5.915}, "sites": [["Ti", "1a", 0, 0, 0], ["V", "1a", 0, 0, 0.5016], ["V", "1b", 0.5, 0.5, 0.2691], ["Ni", "1b", 0.5, 0.5, 0.7504]], "relaxed_in": "r²SCAN", "before_relaxation": {"source": "a calculated one from the Alexandria database", "space_group": "P4mm", "cell": {"a": 3.022, "c": 5.932}, "sites": [["Ti", "1a", 0, 0, 0], ["V", "1a", 0, 0, 0.4959], ["V", "1b", 0.5, 0.5, 0.2675], ["Ni", "1b", 0.5, 0.5, 0.7466]]}}, "run_times": {"relaxation_and_ground_state": ["The learned potential PET-OMat, first guess at the structure, which DFT may not use (4 atoms): 9 s on 4 vCPUs (AMD EPYC).", "r²SCAN single point, 11 runs: from 6 s (4 atoms, 192 k-points, spin-polarised) to 31 s (8 atoms, 400 k-points, spin-polarised, light settings) on 4 vCPUs (AMD EPYC), summing to 3.0 min.", "r²SCAN single point, 2 runs (8 atoms, 2,048 k-points, spin-polarised): 21 to 23 s each on 16 vCPUs (AMD EPYC).", "r²SCAN relaxation, 4 runs (4 atoms, 720 k-points, spin-polarised): from 16 s (4 steps) to 23 s (6 steps) on 4 vCPUs (AMD EPYC), summing to 78 s.", "r²SCAN relaxation, 4 runs: from 16 s (4 atoms, 3,872 k-points, 6 steps) to 22 s (4 atoms, 4,096 k-points, 6 steps) on 16 vCPUs (AMD EPYC), summing to 76 s.", "r²SCAN single point with band energies (8 atoms, 2,048 k-points, bands at 207 k-points, spin-polarised): 35 s on 16 vCPUs (AMD EPYC).", "Together these used 59 vCPU-minutes."]}}